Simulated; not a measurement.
{"formula": "Na5NpO6", "space_group": "C2/m", "property": "spin–orbit splittings at the band edges", "method": {"name": "r²SCAN with spin–orbit coupling", "program": "dft", "known_error": "In our tests on 11 semiconductors with no atom heavier than tellurium, r²SCAN's split-off energies were typically 5% under the measured ones (in Carrier and Wei, arXiv:cond-mat/0403409), while its gaps are usually too narrow, and its spin splittings have had only one test against measurement (Sakano et al., arXiv:1205.3005)."}, "notes": ["The bands, and so the gap, were made self-consistent with spin–orbit coupling, with no atom moved.", "The crystal has an inversion, which with time reversal keeps every level twofold, so no band's spins are split.", "Coordinates of k are in the reciprocal axes of the conventional cell.", "The remaining notes are on the crystal's structure and ground state.", "Where empty 5f levels set the gap, that in r²SCAN can be far narrower than a hybrid functional's, and we haven't tested it against measurement.", "With spin–orbit coupling a gap in r²SCAN is usually too narrow, so it needn't be nearer the real one than the gap without."], "values": {"r²SCAN_gap_without_the_coupling_eV": 1.47, "r²SCAN_gap_with_the_coupling_eV": 1.22, "valence_top_at": "near k = (0.33, 0, −0.44)", "conduction_bottom_at": "zone-boundary point k = (0.5, 0.5, 0)", "valence_spin_splitting_meV": 0, "valence_spin_splitting_coefficient_α_eV_Å": 0, "conduction_spin_splitting_meV": 0, "conduction_spin_splitting_coefficient_α_eV_Å": 0}, "structure": {"cell": {"a": 5.783, "b": 9.939, "c": 5.712, "beta": 110.32}, "sites": [["Na", "2a", 0, 0, 0], ["Na", "4g", 0, 0.3238, 0], ["Na", "4h", 0, 0.1667, 0.5], ["Np", "2d", 0, 0.5, 0.5], ["O", "4i", 0.2887, 0, 0.712], ["O", "8j", 0.2187, 0.3552, 0.7238]], "relaxed_in": "r²SCAN", "starting_structure": "a measured one from the Crystallography Open Database"}, "ground_state": {"method": "r²SCAN", "program": "dft", "energy_above_hull_meV_per_atom": 0, "magnetic_order": "none"}, "notes_on_the_results": {"notes": ["Without the coupling, neither edge is a threefold level that lies clear of the other bands, so no split-off energy is given."]}, "run_times": {"this_property": ["r²SCAN+SOC single point with band energies (12 atoms, 4×4×4 k-mesh, with a search for the band edges over many further k-points): 1.9 min on 16 vCPUs (AMD EPYC)."]}}